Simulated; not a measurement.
{"formula": "Sr3As4", "space_group": "Fdd2", "property": "point defect", "of": {"defect": "Sn on As's site", "site": ["As", "16b", 0.0859, 0.4978, 0.001]}, "method": {"name": "HSE06 supercell at one k-point, with the atoms held where r²SCAN+rVV10 left them after a search in PBEsol, and corrected for its size", "program": "VASP 6.6.1, with our DFT code for the band gap and the permittivities, and pydefect 0.10.1 for the correction", "known_error": "Only two deep acceptors' levels were checked, which were 0.06 and 0.13 eV deeper than measured; it binds localised holes less deeply than our study in r²SCAN, by up to 2 eV in the widest gaps."}, "notes": ["Charges from +1 to −1 were calculated, in a supercell of 56 atoms whose images lie 12.0 Å apart. There, at one mean-value k-point, away from Γ, VASP relaxed twelve defect structures with PBEsol, and then, with r²SCAN+rVV10, the best at each charge that the defect held. A relaxation stops, often at its first step in the second functional, once it is predicted to gain under 4 meV more in the first or 8 meV in the second, and that gain is counted. One that runs out of steps may have up to 50 meV left. The size correction (after Kumagai and Oba) uses a static permittivity of 13.5 to 18.7 by axis. Of two sites it is on the one that is lowest at a charge of −1, by 0.54 eV in PBEsol. Its other charges were started only there, and on another site its levels may differ.", "Only the nearest neighbours are listed, so longer bonds may be left out."], "caution": "Some of these results are doubtful; see the notes after them.", "values": {"host_band_gap_eV": 1.14, "stable_charges": [1, 0, -1], "transition_levels": [{"charges": "+1/0", "above_valence_band_eV": 0.07, "below_conduction_band_eV": 1.07}, {"charges": "0/-1", "above_valence_band_eV": 0.6, "below_conduction_band_eV": 0.54}]}, "structure": {"cell": {"a": 14.845, "b": 17.854, "c": 5.975}, "sites": [["Sr", "8a", 0, 0, 0], ["Sr", "16b", 0.002, 0.1672, 0.4745], ["As", "16b", 0.0859, 0.3299, 0.4811], ["As", "16b", 0.0859, 0.4978, 0.001]], "relaxed_in": "r²SCAN+rVV10", "starting_structure": "a measured one from the Crystallography Open Database"}, "ground_state": {"method": "r²SCAN+rVV10", "program": "our DFT code", "energy_above_hull_meV_per_atom": 0, "magnetic_order": "none"}, "notes_on_the_results": {"notes": ["VASP then ran HSE06 on four of the defect's structures and on the perfect cell, with the atoms held. Those are the states that were stable in r²SCAN or might become so, and the hybrid hasn't tested any other charge. The valence-band top is the perfect cell's highest level, moved by r²SCAN's step from its k-point to the true top, and the gap of 1.1 eV is HSE06's by our DFT code.", "As the Fermi level rises through the gap, the defect's charge goes from +1 to 0, then −1. (+1/0) lies 0.07 eV above the valence-band top and 1.07 eV below the conduction-band bottom. (0/−1) lies 0.60 eV above the valence-band top and 0.54 eV below the conduction-band bottom.", "Counting from the valence-band top, the study from r²SCAN+rVV10's energies, in the same gap, has (+1/0) unsettled at 0.06 eV; (0/−1) at 0.61 eV. That study's energy at a charge of 0 isn't plain r²SCAN's, whose self-interaction tends to spread a carrier. The trapped hole's energy is taken from its orbital, as calculated in the same structure without that carrier.", "At a charge of −1, it has 2 As at 2.71 Å and 4 Sr at 3.19 to 3.28 Å, where As had 2 As at 2.47 to 2.55 Å and 4 Sr at 3.19 to 3.25 Å. At a charge of 0, with one unpaired electron and 50% of the atoms' spin on one Sn, it has 2 As at 2.61 to 2.75 Å, where As had 2 As at 2.47 to 2.55 Å. At a charge of +1, it has 2 As at 2.58 to 2.67 Å, where As had 2 As at 2.47 to 2.55 Å, and lies 0.3 Å off the site.", "With self-interaction taken out, the study in r²SCAN traps a hole 0.61 eV from the valence-band top, at a charge of 0. Methods can differ by half an eV or more on such a carrier, even on one structure.", "The level (+1/0) lies so near the valence-band top that the charge +1 may not be stable.", "The remaining notes are on the crystal's structure and ground state.", "At its size, the gap in r²SCAN+rVV10 is typically 20 to 40% too narrow, by our tests, and can be under half the real one."]}, "run_times": {"this_property": ["Our DFT code, r²SCAN single point, 2 runs (14 atoms): 14 s (24 k-points) and 41 s (160 k-points) on 4 vCPUs (AMD EPYC).", "Our DFT code, r²SCAN single point with band energies (14 atoms, 81 k-points, bands at 89 k-points): 86 s on 16 vCPUs (Intel Xeon).", "Our DFT code, r²SCAN single point with band energies, 2 runs (14 atoms): 36 s (75 k-points, bands at 4 k-points) and 38 s (81 k-points, bands at 18 k-points) on 4 vCPUs (AMD EPYC).", "Our DFT code, HSE06 single point with band energies (14 atoms, 45 k-points, bands at 3 k-points): 6.7 min on 16 vCPUs (Intel Xeon).", "Our DFT code, r²SCAN DFPT Γ-point phonons, permittivity and Born charges with their ground state (14 atoms, 81 k-points, further k-points of its own for the field's response): 3.0 min on 16 vCPUs (AMD EPYC).", "pydefect, finite-size charge corrections, 30 runs: 2 to 3 s each on 4 vCPUs, summing to 63 s.", "Its runs, timed or not, include those on the perfect crystal, and the semilocal search for the defect's structures."]}}